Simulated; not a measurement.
{"formula": "CaIr2Ge2", "space_group": "P4/nmm", "property": "relaxed structure and formation energy", "method": {"name": "r²SCAN", "program": "our DFT code", "known_error": "On alloys and other crystals with few anions or none in our tests, it missed measured formation enthalpies by 0.05 eV per atom and volumes by 1.5% on average. Its competing phases and elements may have used any of our builds. Put on one zero, their energies agreed within 0.13 meV per atom in nine of ten, but about one magnetic run in fifty ended in another state."}, "notes": ["A learned potential took the relaxation's first steps, and DFT finished it. No distortion of lower symmetry was looked for, except any that an order of spins or orbitals brings, so the crystal may be unstable against one.", "The values with spin–orbit coupling rest on a further run, with no atom moved. All the others leave it out. In our tests on six compounds, our DFT code and VASP differed by 0.01 eV per atom on average in the coupling's effect on the formation energy.", "The hull is built from a list of measured and predicted phases of these elements, in the same method. Most of those were relaxed by a learned potential and then loosely by DFT, which in a few left the potential's cell as it was.", "In our tests the cohesive energies of 22 transition metals missed by 0.4 eV per atom on average, and a compound carries its elements' errors in proportion.", "The states at the Fermi level are averaged over about 0.1 eV.", "A label such as Ir1 counts that element's sites, in the structure's order.", "The formation energy is relative to fcc Ca, fcc Ir and diamond Ge."], "values": {"formation_energy_eV_per_atom": -0.695, "energy_above_hull_meV_per_atom": 41, "cohesive_energy_eV_per_atom": 5.51, "band_gap_eV": 0.0, "states_at_fermi_level_per_eV_per_atom": 0.4, "unenhanced_sommerfeld_coefficient_mJ_per_K2_per_mol_of_atoms": 0.94, "density_g_per_cm3": 10.53, "volume_Å3_per_atom": 17.97, "magnetic_order": "none", "formation_energy_with_spin_orbit_eV_per_atom": -0.678, "band_gap_with_spin_orbit_eV": 0.0, "states_at_fermi_level_with_spin_orbit_per_eV_per_atom": 0.4, "dimensions_of_bonding": 3, "is_polar": false, "nearest_neighbours_Å": {"Ir–Ge": 2.46, "Ca–Ge": 3.21}, "neighbours": {"Ca": "8 Ge (4 at 3.21 and 4 at 3.32 Å) and 8 Ir (4 at 3.22 and 4 at 3.28 Å) [1 more Ge at 3.84 Å]", "Ir1": "4 Ge at 2.48 Å, 4 Ir at 2.97 Å and 4 Ca at 3.28 Å", "Ir2": "5 Ge (1 at 2.46 and 4 at 2.48 Å) and 4 Ca at 3.22 Å", "Ge1": "4 Ir at 2.48 Å, 4 Ge at 2.97 Å and 4 Ca at 3.32 Å [distorted cuboctahedron]", "Ge2": "5 Ir (1 at 2.46 and 4 at 2.48 Å) and 4 Ca at 3.21 Å [1 more Ca at 3.84 Å]"}, "lowest_mixture_of_other_formulas": [{"formula": "Ca3Ir4Ge4", "space_group": "I-43m", "share_of_atoms": 0.733, "formation_energy_eV_per_atom": -0.747, "structure_is_from": "the Materials Project"}, {"formula": "IrGe", "space_group": "Pnma", "share_of_atoms": 0.267, "formation_energy_eV_per_atom": -0.335, "structure_is_from": "the Materials Project"}], "energy_above_that_mixture_meV_per_atom": -58}, "structure": {"origin_choice": 2, "cell": {"a": 4.202, "c": 10.18}, "sites": [["Ca", "2c", 0.25, 0.25, 0.2479], ["Ir", "2a", 0.75, 0.25, 0], ["Ir", "2c", 0.25, 0.25, 0.6289], ["Ge", "2b", 0.75, 0.25, 0.5], ["Ge", "2c", 0.25, 0.25, 0.871]], "relaxed_in": "r²SCAN", "before_relaxation": {"source": "a calculated one from the Alexandria database", "space_group": "P4/nmm", "origin_choice": 2, "cell": {"a": 4.242, "c": 10.257}, "sites": [["Ca", "2c", 0.25, 0.25, 0.2497], ["Ir", "2a", 0.75, 0.25, 0], ["Ir", "2c", 0.25, 0.25, 0.629], ["Ge", "2b", 0.75, 0.25, 0.5], ["Ge", "2c", 0.25, 0.25, 0.8706]]}}, "notes_on_the_results": {"notes": ["The crystal lies 41 meV per atom above another structure of this formula, one from the Materials Project in space group I4/mmm. That structure has a formation energy of −0.736 eV per atom and 17.9 Å³ per atom, and is listed with 5 atoms in its primitive cell. On its own mesh of k-points, that structure's gap is zero in r²SCAN. The Materials Project or the COD lists a sample in that space group.", "No lower state came from starting with parallel or opposed spins."]}, "run_times": {"relaxation_and_ground_state": ["The learned potential PET-MAD, first guess at the structure, which DFT may not use (10 atoms): 13 s on 4 vCPUs (Intel Xeon).", "Our DFT code, r²SCAN single point, 8 runs (10 atoms): from 9 s (196 k-points, light settings) to 47 s (196 k-points, spin-polarised, light settings) on 4 vCPUs (Intel Xeon), summing to 3.1 min.", "Our DFT code, r²SCAN single point, 4 runs (20 atoms, spin-polarised, light settings): from 7 s (98 k-points) to 18 s (108 k-points) on 16 vCPUs, summing to 45 s.", "Our DFT code, r²SCAN relaxation (10 atoms, 200 k-points, 5 steps): 22 s on 4 vCPUs (Intel Xeon).", "Our DFT code, r²SCAN single point with band energies (10 atoms, 256 k-points, bands at 126 k-points): 6 s on 16 vCPUs (AMD EPYC).", "Our DFT code, r²SCAN single point with density of states (10 atoms, 147 k-points, 1,176-point k-mesh for the density of states): 17 s on 4 vCPUs (Intel Xeon).", "Our DFT code, r²SCAN+SOC single point with density of states (10 atoms, 147 k-points, 1,176-point k-mesh for the density of states): 18 s on 16 vCPUs (AMD EPYC).", "Together these used 34 vCPU-minutes."]}}